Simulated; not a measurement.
{"formula": "MoTe2", "space_group": "P-6m2", "property": "vacancy", "of": {"defect": "Mo vacancy", "site": ["Mo", "1a", 0, 0, 0], "charge": 0}, "method": {"name": "r²SCAN+rVV10 supercell, relaxed in a fixed cell", "program": "dft", "known_error": "In 25 pure metals the vacancy's energy was 0.3 eV from the measured one on average and up to 1.1 eV off, and five vacancies other than O's in compounds with a gap were 0.2 to 1.1 eV too low; no alloy or metallic compound was checked, and of magnetic compounds only two oxides, whose O vacancies were 0.3 and 0.9 eV too high."}, "notes": ["It is in a supercell of 108 atoms that repeats every 10.6 Å.", "In the compound the chemical potential of Mo is at most its element's, and wherever it is lower, the vacancy costs less by as much.", "Only the neutral defect was calculated, though in a crystal with a gap a charged one may cost less.", "An element's sites are numbered in the order in which the structure lists them.", "The values leave out spin–orbit coupling.", "The remaining notes are on the crystal's structure and ground state.", "Without spin–orbit coupling, a narrow gap in r²SCAN+rVV10 of a compound of Sb, Te, Hg or Tl can be too wide as well as too narrow."], "caution": "Some of these results are doubtful; see the notes after them.", "values": {"formation_energy_with_its_atom_put_in_its_element_eV": 3.71, "the_same_with_no_atom_moved_eV": 4.03, "element_as": "bcc Mo (space group Im-3m)", "change_of_net_moment_muB": 2.0}, "structure": {"cell": {"a": 3.547, "c": 28.715}, "sites": [["Mo", "1a", 0, 0, 0], ["Mo", "1d", "1/3", "2/3", 0.5], ["Mo", "2g", 0, 0, 0.2523], ["Te", "2g", 0, 0, 0.4376], ["Te", "2h", "1/3", "2/3", 0.0624], ["Te", "2i", "2/3", "1/3", 0.1899], ["Te", "2i", "2/3", "1/3", 0.3147]], "relaxed_in": "r²SCAN+rVV10", "starting_structure": "a calculated one from the Open Quantum Materials Database"}, "ground_state": {"method": "r²SCAN+rVV10", "program": "dft", "energy_above_hull_meV_per_atom": 8, "magnetic_order": "none"}, "notes_on_the_results": {"notes": ["Those differ slightly, which adds to the error of any difference between the runs, and can by itself fail a check.", "Of the sites that DFT relaxed, the cheapest is Mo1.", "Relaxing moves the nearest atoms: 6 Te by 0.22 Å inwards. The distances that shorten by 0.4 Å or more, to under 3.6 Å, are 3 Te–Te from 3.58 to 3.08 Å.", "Some of its spins oppose each other, with up to 0.3 μB on one atom. The crystal's gap in r²SCAN+rVV10 is 0.94 eV, and the vacancy leaves 2.0 electrons in it, about 0.2 eV above the valence band, and 4.0 empty states in it, about 0.6 eV above the valence band. Further empty levels lie down to about 0.2 eV under the conduction band, and further filled levels lie up to about 0.1 eV above the valence band.", "A learned potential (PET-OMat) gave DFT its first guesses, and found no other low minimum by pushing the atoms around this vacancy. 20 further starting structures for DFT had a new bond or two between the vacancy's anions, or one anion moved into the empty site. Those gave no clearly lower form. Also relaxed: Mo3 from its first guess, 0.03 eV higher (its largest move is Te's 0.26 Å, its shortest new contact is Te–Te at 3.09 Å and its highest filled level lies about 0.3 eV above the valence band); Mo1 from a starting structure with bonded anions, 0.03 eV higher (its largest move is Mo's 0.28 Å, its shortest new contact is Mo–Mo at 2.99 Å and its highest filled level lies about 0.3 eV above the valence band); Mo3 from a starting structure with bonded anions, 0.05 eV higher (its largest move is Te's 0.31 Å, its shortest new contact is Te–Te at 2.99 Å and its highest filled level lies about 0.3 eV above the valence band); Mo2 from a starting structure with bonded anions, 0.08 eV higher; Mo2 from its first guess, 0.08 eV higher.", "The remaining notes are on the crystal's structure and ground state.", "The crystal lies 8 meV per atom above another structure of this formula, a measured one (COD 9009147) in space group P6_3/mmc."]}, "run_times": {"this_property": ["The learned potential PET-OMat, relaxations of a supercell with a vacancy (107 atoms, 3 defect positions): 75 s on 16 vCPUs (AMD EPYC).", "r²SCAN+rVV10 relaxation in a fixed cell, 47 runs (9 k-points): from 86 s (108 atoms, 5 steps) to 71 min (107 atoms, spin-polarised, 13 steps) on 16 vCPUs (Intel Xeon), summing to 12 h.", "r²SCAN+rVV10 single point, 68 runs (107 atoms, spin-polarised): from 1.8 min to 47 min (both of those: 9 k-points) on 16 vCPUs (Intel Xeon), summing to 13 h.", "r²SCAN+rVV10 single point, 2 runs (12 atoms): 18 s (81 k-points) and 41 s (288 k-points) on 4 vCPUs (Intel Xeon).", "r²SCAN+rVV10 single point, 3 runs (107 atoms, 9 k-points, spin-polarised): 83 min to 2.9 h each on 16 vCPUs (Intel Xeon), summing to 6.7 h.", "Together these used 514 vCPU-hours.", "Its runs, timed or not, include those on the perfect crystal, but not any shared ones behind its element's energy."]}}